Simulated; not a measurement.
{"formula": "LaPdPt4", "space_group": "P-6m2", "property": "relaxed structure and formation energy", "method": {"name": "r²SCAN", "program": "our DFT code", "known_error": "On alloys and other crystals with few anions or none in our tests, it missed measured formation enthalpies by 0.05 eV per atom and volumes by 1.5% on average. Its competing phases and elements may have used one too. Put on one zero, their energies agreed within 0.13 meV per atom in nine of ten, but about one magnetic run in fifty ended in another state."}, "notes": ["A learned potential took the relaxation's first steps, and DFT finished it. No distortion of lower symmetry was looked for, except any that an order of spins or orbitals brings, so the crystal may be unstable against one.", "The values with spin–orbit coupling rest on a further run, with no atom moved. All the others leave it out. In our tests on six compounds, our DFT code and VASP differed by 0.01 eV per atom on average in the coupling's effect on the formation energy.", "The hull is built from a list of measured and predicted phases of these elements, in the same method. Most of those were relaxed by a learned potential and then loosely by DFT, which in a few left the potential's cell as it was.", "In our tests the cohesive energies of 22 transition metals missed by 0.4 eV per atom on average, and a compound carries its elements' errors in proportion.", "The states at the Fermi level are averaged over about 0.1 eV.", "A label such as Pt1 counts that element's sites, in the structure's order.", "The formation energy is relative to double hcp La, fcc Pd (ferromagnetic in r²SCAN, unlike the real metal; the moments lower that metal by about 10 meV per Pd atom) and fcc Pt.", "Our list of phases has no other structure of this formula, so none was compared."], "values": {"formation_energy_eV_per_atom": -0.806, "energy_above_hull_meV_per_atom": 0, "cohesive_energy_eV_per_atom": 5.93, "band_gap_eV": 0.0, "states_at_fermi_level_per_eV_per_atom": 0.62, "unenhanced_sommerfeld_coefficient_mJ_per_K2_per_mol_of_atoms": 1.46, "density_g_per_cm3": 15.28, "volume_Å3_per_atom": 18.58, "magnetic_order": "none", "formation_energy_with_spin_orbit_eV_per_atom": -0.787, "band_gap_with_spin_orbit_eV": 0.0, "states_at_fermi_level_with_spin_orbit_per_eV_per_atom": 0.65, "dimensions_of_bonding": 3, "is_polar": false, "nearest_neighbours_Å": {"Pt–Pt": 2.69, "Pd–Pt": 2.7, "La–Pd": 3.11}, "neighbours": {"La": "3 Pd at 3.11 Å and 15 Pt (3 at 3.11 and 12 at 3.49 Å)", "Pd": "9 Pt (6 at 2.70 and 3 at 3.11 Å) and 3 La at 3.11 Å", "Pt1": "6 Pt at 2.71 Å, 3 La at 3.11 Å and 3 Pd at 3.11 Å", "Pt2": "6 Pt (2 at 2.69, 2 at 2.70 and 2 at 2.71 Å), 2 Pd at 2.70 Å and 4 La at 3.49 Å [icosahedron]"}, "lowest_mixture_of_other_formulas": [{"formula": "LaPt5", "space_group": "P6/mmm", "share_of_atoms": 0.5, "formation_energy_eV_per_atom": -0.83, "structure_is_from": "the Materials Project"}, {"formula": "LaPd2Pt3", "space_group": "P6/mmm", "share_of_atoms": 0.5, "formation_energy_eV_per_atom": -0.776, "structure_is_from": "OQMD"}], "energy_above_that_mixture_meV_per_atom": -3}, "structure": {"cell": {"a": 5.393, "c": 4.427}, "sites": [["La", "1a", 0, 0, 0], ["Pd", "1c", "1/3", "2/3", 0], ["Pt", "1e", "2/3", "1/3", 0], ["Pt", "3k", 0.4996, 0.5004, 0.5]], "relaxed_in": "r²SCAN", "before_relaxation": {"source": "a guess, made by putting other elements into another crystal's structure, and relaxing or resizing it with learned potentials", "space_group": "P-6m2", "cell": {"a": 5.387, "c": 4.434}, "sites": [["La", "1a", 0, 0, 0], ["Pd", "1c", "1/3", "2/3", 0], ["Pt", "1e", "2/3", "1/3", 0], ["Pt", "3k", 0.4997, 0.5003, 0.5]]}}, "notes_on_the_results": {"notes": ["The relaxed crystal is itself among the listed phases, one built by analogy with a form of CePdPt₄.", "No lower state came from starting with parallel spins."]}, "run_times": {"relaxation_and_ground_state": ["The learned potential PET-MAD, first guess at the structure, which DFT may not use (6 atoms): 13 s on 4 vCPUs (AMD EPYC).", "Our DFT code, r²SCAN single point, 5 runs (6 atoms): from 9 s (392 k-points, light settings) to 17 s (392 k-points, spin-polarised, light settings) on 4 vCPUs (AMD EPYC), summing to 70 s.", "Our DFT code, r²SCAN relaxation, 2 runs (6 atoms, 4 steps): 15 s (441 k-points) and 23 s (891 k-points) on 4 vCPUs (AMD EPYC).", "Our DFT code, r²SCAN single point with band energies (6 atoms, 576 k-points, bands at 166 k-points): 24 s on 4 vCPUs (AMD EPYC).", "Our DFT code, r²SCAN single point with density of states (6 atoms, 189 k-points, 1,512-point k-mesh for the density of states): 18 s on 4 vCPUs (AMD EPYC).", "Our DFT code, r²SCAN+SOC single point with density of states (6 atoms, 189 k-points, 1,512-point k-mesh for the density of states): 22 s on 16 vCPUs (AMD EPYC).", "Together these used 17 vCPU-minutes."]}}